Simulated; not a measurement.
{"formula": "LaS", "space_group": "Fm-3m", "property": "the elastic constants, and the bulk, shear and Young's moduli", "method": {"name": "small strains, starting from the crystal as relaxed in LAK", "program": "VASP 6.6.1", "run_in": "LAK", "as_run": ["VASP strained the relaxed crystal, in LAK."], "in_general": "The cell is strained slightly along each independent direction, its atoms are relaxed, and the elastic constants are read from the stresses, in the ground state's own method and magnetic order. The moduli are Hill's means for a dense polycrystal at 0 K. They say how a perfect crystal gives at first, and nothing of when it yields or breaks. Our DFT code, VASP or ABINIT gives the forces and stresses, and our own scripts fit the constants to them. Outside our DFT code they also relax the atoms, and they correct VASP's stress for its cutoff."}, "notes": ["VASP strained the relaxed crystal, in LAK."], "caution": "Some of these results are doubtful; see the notes after them.", "structure": {"cell": {"a": 5.968}, "sites": [["La", "4a", 0, 0, 0], ["S", "4b", 0.5, 0.5, 0.5]], "relaxed_in": "LAK", "starting_structure": "a measured one from the Crystallography Open Database"}, "values": {"bulk_modulus_in_GPa": 78, "shear_modulus_in_GPa": 38, "Young's_modulus_in_GPa": 99}, "notes_on_the_results": {"notes": ["Elastic constants in GPa (atoms relaxed under strains of about 2%): C₁₁ = 180, C₁₂ = 27.3, C₄₄ = 23.2.", "A polycrystal, by Hill's mean: bulk modulus 78.3 GPa, shear modulus 38.3 GPa, Young's modulus 98.9 GPa, Poisson's ratio 0.29. The crystal is so anisotropic that the mean is only a rough guide, since Reuss's and Voigt's bounds put the shear modulus between 32.1 and 44.5 GPa."]}, "run_times": {"this_calculation": ["The learned potential PET-OMat, finite-difference Hessian to precondition DFT's relaxation, 2 runs (2 atoms): 1 s each on 4 vCPUs (AMD EPYC).", "VASP, LAK relaxation in a fixed cell for the elastic constants, 2 runs (2 atoms, 19×19×19 k-mesh, 1 step): 2.3 to 3.3 min each on 16 vCPUs (AMD EPYC).", "Together these used 89 vCPU-minutes."]}}